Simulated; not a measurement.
{"formula": "GdFe3(BO3)4", "space_group": "R32", "property": "the elastic constants, and the bulk, shear and Young's moduli", "method": {"name": "small strains, starting from the crystal as relaxed in r²SCAN+D4", "program": "our DFT code", "run_in": "r²SCAN+D4", "as_run": ["Our DFT code strained the relaxed crystal, in r²SCAN+D4."], "by_quantity": ["bulk modulus: r²SCAN+D4, Hill's mean"], "in_general": "The cell is strained slightly along each independent direction, its atoms are relaxed, and the elastic constants are read from the stresses, in the ground state's own method and magnetic order. The moduli are Hill's means for a dense polycrystal at 0 K. They say how a perfect crystal gives at first, and nothing of when it yields or breaks. Our DFT code, VASP or ABINIT gives the forces and stresses, and our own scripts fit the constants to them. Outside our DFT code they also relax the atoms, and they correct VASP's stress for its cutoff."}, "notes": ["Our DFT code strained the relaxed crystal, in r²SCAN+D4."], "values": {"bulk_modulus_in_GPa": 183, "shear_modulus_in_GPa": 57, "Young's_modulus_in_GPa": 155}, "structure": {"cell": {"a": 9.556, "c": 7.556}, "sites": [["Gd", "3a", 0, 0, 0], ["Fe", "9d", 0.549, 0, 0], ["B", "3b", 0, 0, 0.5], ["B", "9e", 0.4487, 0, 0.5], ["O", "9e", 0.5923, 0, 0.5], ["O", "9e", 0.856, 0, 0.5], ["O", "18f", 0.0242, 0.2116, 0.1828]], "relaxed_in": "r²SCAN+D4", "starting_structure": "a measured one from the Crystallography Open Database"}, "notes_on_the_results": {"notes": ["Elastic constants in GPa (atoms relaxed under strains of about 1%, x along a and y in the plane of a and b): C₁₁ = 336, C₁₂ = 193, C₁₃ = 113, C₃₃ = 215, C₄₄ = 48.8, C₁₄ = 28.6.", "A polycrystal, by Hill's mean: bulk modulus 183 GPa, shear modulus 56.9 GPa, Young's modulus 155 GPa, Poisson's ratio 0.36.", "A scan of these strained cells with the program dftd4 found no sharp step in D4."]}, "run_times": {"this_calculation": ["Our DFT code, r²SCAN+D4 relaxation in a fixed cell for the elastic constants, 5 runs (40 atoms, 50 k-points, spin-polarised): from 27 s (4 steps) to 95 s (5 steps) on 16 vCPUs (AMD EPYC), summing to 5.2 min.", "dftd4, D4 dispersion coefficients under strain (40 atoms): 2 s on 4 vCPUs (AMD EPYC).", "Together these used 83 vCPU-minutes."]}}